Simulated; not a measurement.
{"formula": "V4Ru5Cu", "space_group": "P4/mmm", "property": "magnetic ordering temperature, exchange couplings and magnons", "method": {"name": "r²SCAN linear response, with a classical Monte Carlo", "program": "The DFT code and UppASD 6.0.2"}, "notes": ["The spins are turned slightly, with all the electrons free to relax, and the energy is mapped on E = −Σ J e·e over pairs of unit vectors, so a positive J favours parallel spins.", "The Curie–Weiss temperature is much rougher than an ordering temperature, and can have the wrong sign where couplings compete.", "A coupling's neighbours are the number of such pairs that an atom of its first site has, on average.", "An element's sites are numbered as they come in the structure.", "The remaining notes are on the crystal's structure and ground state.", "r²SCAN can give a metal moments that are too large, or that the real one lacks, and can choose the wrong order."], "caution": "Some of these results are doubtful; see the notes after them.", "structure": {"cell": {"a": 3.002, "c": 14.683}, "sites": [["V", "2g", 0, 0, 0.1032], ["V", "2g", 0, 0, 0.312], ["Ru", "1c", 0.5, 0.5, 0], ["Ru", "2h", 0.5, 0.5, 0.2018], ["Ru", "2h", 0.5, 0.5, 0.3975], ["Cu", "1b", 0, 0, 0.5]], "relaxed_in": "r²SCAN", "starting_structure": "a calculated one from the Open Quantum Materials Database"}, "values": {"curie_temperature_K": 116, "mean_field_temperature_K": 162, "curie_weiss_temperature_K": 162, "model_keeps_the_order": true, "magnon_bandwidth_meV": 304, "mean_spins_with_what_they_induce_μB": {"V1": 0.54}, "chief_couplings": [{"pair": "V1–V1", "distance_Å": 3.0, "neighbours": 4, "J_meV": 8.4}, {"pair": "V1–V1", "distance_Å": 3.03, "neighbours": 1, "J_meV": 5.7}, {"pair": "V1–V1", "distance_Å": 4.25, "neighbours": 4, "J_meV": -0.7}, {"pair": "V1–V1", "distance_Å": 4.27, "neighbours": 4, "J_meV": -1.2}, {"pair": "V1–V1", "distance_Å": 5.22, "neighbours": 4, "J_meV": -0.8}, {"pair": "V1–V1", "distance_Å": 7.36, "neighbours": 8, "J_meV": 0.6}, {"pair": "V1–V1", "distance_Å": 8.49, "neighbours": 4, "J_meV": 0.7}]}, "ground_state": {"method": "r²SCAN", "program": "dft", "energy_above_hull_meV_per_atom": 33, "magnetic_order": "ferromagnetic", "kind_of_order_is_decided_in_this_method": false}, "notes_on_the_results": {"notes": ["In this calculation it is a metal. The moments on V2 (0.17 μB) and Ru2 (0.10 μB) count as induced, and not as spins. Induced moments are by Hirshfeld's partitioning.", "All of one atom's couplings add up to: V1 +42.0 meV. The model fades them out between 12 and 24 Å, and each sum is of the faded ones, though the chief couplings are given whole.", "In the model this order is stable against every small turn, so no spiral, canting or other order lies lower.", "In one direction its order has next to no stiffness, since its layers or chains are hardly coupled or since couplings cancel, and a lone layer or chain of such spins never quite orders. So the Monte Carlo's figure is only an estimate: the temperature at which the order spreads across the finite sample that was simulated, or across one of its layers. Whether and where the real crystal orders would depend on its anisotropy and on quantum fluctuations, which are left out. Couplings that oppose this order cancel 31% of those that favour it. The Monte Carlo's figure is sensitive to errors in that share.", "The magnons are from linear spin-wave theory without anisotropy, and the stiffness D of ħω = Dq² is 336 meV Å², the geometric mean of three principal values that run from 42 to 950. That is an exchange stiffness A of 1.1 pJ/m. But the long waves depend too much on distant couplings for that to be given as a value. The higher magnons would be broadened by the electrons' spin flips. The model holds these small moments at a fixed size, so its magnons may be far off.", "The response is on a k-mesh of 648 points, with a smearing of 0.1 eV.", "Moments this small change their size as they turn, which the model leaves out, so the temperatures may be wrong by a factor of two or more.", "A metal's distant couplings converge slowly. In our test on 142 metals of up to 16 atoms, by the force theorem, a k-mesh 1.5 times as fine, with the couplings faded out by 36 Å, changed the mean-field temperature by a median 1%. It changed those stiffnesses and magnon speeds that we would give as values by a median 3%, and one in ten by over 14%, and it reversed the order's stability against small turns in 9 of the metals.", "The remaining notes are on the crystal's structure and ground state.", "The magnetic order is undecided, since the lowest states are too close to rank with confidence."]}, "run_times": {"this_property": ["r²SCAN single point (10 atoms, 128 k-points, spin-polarised, light settings): 13 s on 4 vCPUs (AMD EPYC).", "r²SCAN single point with exchange couplings (10 atoms, 648 k-points, spin-polarised): 12 min on 8 vCPUs (Intel Xeon).", "UppASD, classical Heisenberg Monte Carlo temperature scan with the model's ground state and spin waves (2 spins and 869 couplings per cell, supercells of some thousands of spins): 9.9 min on 2 vCPUs (AMD EPYC).", "Together these used 1.9 vCPU-hours."]}}